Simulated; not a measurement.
{"formula": "CuC4N10H10Cl2", "space_group": "P-1", "property": "effective masses", "method": {"name": "r²SCAN+rVV10 without spin–orbit coupling or phonons, as the bare bands' conductivity masses, averaged over each edge's carriers at 300 K", "program": "The DFT code and BoltzTraP2 26.3.1"}, "notes": ["A carrier's mass is the harmonic mean over directions.", "The distance to the next band is the least at one k-point, among the states within 0.1 eV of the edge.", "A density-of-states mass is that of one band with both spins which would hold as many carriers.", "The moments are held in their order, which a real crystal may have lost at 300 K. Another order, even of nearly the same energy, can halve or double a heavy mass.", "Values are capped at 50 mₑ. A heavier mass is only rough, and the interpolation's noise can make it far too light.", "Coordinates of k are in the reciprocal axes of the conventional cell.", "The remaining notes are on the crystal's structure and ground state.", "r²SCAN binds monovalent Cu in halides too weakly against divalent Cu and the metal, by 0.3 to 0.5 eV for each Cu atom in our tests against measurement. So it makes the real CuCl, CuBr and CuI unstable, and halides with less Cu too stable.", "Without a U, the gap in r²SCAN+rVV10 of a compound with moments on an open d shell can be several times too narrow.", "r²SCAN+rVV10 can choose the wrong magnetic order, or give one to a crystal that really has none."], "caution": "Some of these results are doubtful; see the notes after them.", "values": {"electron_mass_mₑ": 23, "electron_masses_by_direction_mₑ": {"at 14° from [1−11]": 14, "at 8° from [1−1−1]": 20, "at 19° from [110]": "over 50"}, "electron_density_of_states_mass_mₑ": 10, "effective_density_of_conduction_states_at_300_K_per_cm3": 8.3e+20, "conduction_bottom_at": "zone-boundary point k = (0, 0.5, 0)", "distance_to_the_next_conduction_band_of_its_spin_eV": 1.92, "distance_to_the_conduction_bottom_of_the_other_spin_eV": 1.98, "hole_mass_mₑ": 5.8, "hole_masses_by_direction_mₑ": {"at 13° from [110]": 3.0, "at 5° from [1−10]": 6.8, "at 5° from the normal to the ab plane": 28}, "hole_density_of_states_mass_mₑ": 4.2, "effective_density_of_valence_states_at_300_K_per_cm3": 2.2e+20, "valence_top_at": "zone-boundary point k = (0.5, 0, 0)", "distance_to_the_next_valence_band_of_its_spin_eV": 0.16, "distance_to_the_valence_top_of_the_other_spin_eV": 0.06}, "structure": {"cell": {"a": 5.086, "b": 6.175, "c": 8.884, "alpha": 101.04, "beta": 102.18, "gamma": 90.77}, "sites": [["Cu", "1a", 0, 0, 0], ["C", "2i", 0.3086, 0.7361, 0.5327], ["C", "2i", 0.4692, 0.7853, 0.1792], ["N", "2i", 0.156, 0.89, 0.3029], ["N", "2i", 0.2359, 0.8905, 0.1706], ["N", "2i", 0.3388, 0.7894, 0.385], ["N", "2i", 0.3856, 0.2409, 0.9348], ["N", "2i", 0.4605, 0.2796, 0.6838], ["H", "2i", 0.2273, 0.5661, 0.5108], ["H", "2i", 0.1705, 0.8486, 0.5802], ["H", "2i", 0.2502, 0.3602, 0.9242], ["H", "2i", 0.506, 0.7513, 0.6119], ["H", "2i", 0.4939, 0.7358, 0.9556], ["Cl", "2i", 0.0224, 0.6688, 0.8302]], "relaxed_in": "r²SCAN+rVV10", "starting_structure": "a measured one from the Crystallography Open Database"}, "ground_state": {"method": "r²SCAN+rVV10", "program": "dft", "energy_above_hull_meV_per_atom": 254, "magnetic_order": "ferromagnetic", "kind_of_order_is_decided_in_this_method": false}, "notes_on_the_results": {"notes": ["Electrons, whose edge lies at the zone-boundary point k = (0, 0.5, 0): 13.9 mₑ at 14° from [1−11], 19.7 at 8° from [1−1−1] and 200 at 19° from [110], with a harmonic mean of 23.5. Their density-of-states mass, that of one band with both spins which would hold as many carriers as all their valleys do, is 10.3 mₑ. At the edge's own wavevector, the next band of its spin lies 2.19 eV higher. Among the states within 0.1 eV of the edge, that vertical distance falls to about 1.92 eV. The other spin's edge lies about 1.98 eV higher.", "The gap of these bands, 1.50 eV, is well under HSE06's, 3.33, but HSE06 can overstate the gaps of such compounds, so either may be the nearer.", "The remaining notes are on the crystal's structure and ground state.", "Its volume ends 5% smaller than in the measured structure from which it began. The calculation leaves out thermal and zero-point expansion.", "The magnetic order is undecided, since the lowest states are too close to rank with confidence.", "The gap depends on the order: in r²SCAN+rVV10 and on the same k-points, another state, with opposed spins and no net moment, has a gap that is 0.07 eV wider."], "on_the_method": {"known_error": "We have no test on magnets or on crystals of molecules or on bands as narrow as its electrons' and holes', whose masses depend strongly on the functional, and whose real carriers often hop as small polarons."}}, "run_times": {"this_property": ["r²SCAN+rVV10 single point with band energies, 4 runs (27 atoms, 160 k-points, spin-polarised): from 34 s to 43 s (both of those: bands at 320 k-points) on 16 vCPUs (AMD EPYC), summing to 2.5 min.", "BoltzTraP2, band interpolation and Boltzmann transport (27 atoms, 4 bands, 375 irreducible k-points): 4 s on 4 vCPUs (AMD EPYC).", "Together these used 40 vCPU-minutes."]}}